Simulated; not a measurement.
{"formula": "YTeO3(NO3)", "space_group": "Cmce", "property": "one free layer's structure and bands, and the energy to peel it off the crystal", "method": {"name": "r²SCAN+rVV10, with HSE06 for the gap that is marked so", "program": "dft", "known_error": "In our tests its exfoliation energies lay within the wide scatter of measurements for three crystals and 35% under the one measurement for a fourth, the gaps of 11 monolayers were on average a fifth narrower than tunnelling spectra give on a substrate (which itself narrows them), and the ionisation energies of three dichalcogenides were within 0.15 eV of the usual values on a substrate, so that with the narrow gaps their affinities came out 0.4 to 0.6 eV too large, while wide-gap BN's ionisation energy was 1.5 eV too small. Those tests were all without HSE06."}, "notes": ["X lies along the layer's a, and Y along its b.", "The layer's other figures leave out spin–orbit coupling.", "The shortest contact between the crystal's layers is O–O.", "The layer was relaxed with about 14 Å of vacuum between its images, keeping its symmetry, and wasn't tested for distortions or unstable vibrations. Its cell is converged to about 0.3% by its stress, with any steps made between relaxations in fixed cells.", "The space group and the ground state are the bulk crystal's, as are the sizes of the errors in the later notes, though their warnings about the method hold for the layer too.", "The remaining notes are on the crystal's structure and ground state.", "The gap in r²SCAN+rVV10 is typically 20 to 30% too narrow, by our tests."], "caution": "Some of these results are doubtful; see the notes after them.", "values": {"exfoliation_energy_meV_per_Å2": 20.2, "exfoliation_energy_meV_per_atom": 38, "layer_band_gap_eV": 3.66, "layer_gap_is_direct": null, "layer_least_direct_gap_eV": 3.67, "layer_least_direct_gap_at": "Γ", "layer_band_gap_hse06_eV": 4.74, "layer_band_gap_with_spin_orbit_eV": 3.65, "layer_ionisation_energy_eV": 7.03, "layer_electron_affinity_eV": 3.37, "layer_magnetic_order": "none", "layer_thickness_between_outermost_nuclei_Å": 6.03, "layer_strain_when_freed_percent": {"least": -0.6, "greatest": 0.5}, "layer_spacing_in_the_crystal_Å": 7.66, "shortest_contact_between_layers_Å": 2.77}, "structure": {"free_layer": {"layer_group_in_its_standard_setting": "pbma", "cell": {"a": 7.713, "b": 8.671, "gamma": 90.0}, "columns": ["element", "x", "y", "height_Å"], "atoms": [["Y", 0.25, 0.0088, -0.363], ["Y", 0.75, 0.4912, -0.363], ["Y", 0.25, 0.5088, 0.363], ["Y", 0.75, 0.9912, 0.363], ["N", 0.25, 0.2636, -2.275], ["N", 0.75, 0.2364, -2.275], ["N", 0.25, 0.7636, 2.275], ["N", 0.75, 0.7364, 2.275], ["Te", 0.0, 0.75, -2.219], ["Te", 0.5, 0.75, -2.219], ["Te", 0.0, 0.25, 2.219], ["Te", 0.5, 0.25, 2.219], ["O", 0.25, 0.3728, -3.016], ["O", 0.75, 0.1272, -3.016], ["O", 0.25, 0.1251, -2.638], ["O", 0.75, 0.3749, -2.638], ["O", 0.25, 0.8056, -1.829], ["O", 0.75, 0.6944, -1.829], ["O", 0.0308, 0.5826, -1.039], ["O", 0.4692, 0.5826, -1.039], ["O", 0.5308, 0.9174, -1.039], ["O", 0.9692, 0.9174, -1.039], ["O", 0.25, 0.281, -0.971], ["O", 0.75, 0.219, -0.971], ["O", 0.25, 0.781, 0.971], ["O", 0.75, 0.719, 0.971], ["O", 0.0308, 0.0826, 1.039], ["O", 0.4692, 0.0826, 1.039], ["O", 0.5308, 0.4174, 1.039], ["O", 0.9692, 0.4174, 1.039], ["O", 0.25, 0.3056, 1.829], ["O", 0.75, 0.1944, 1.829], ["O", 0.25, 0.625, 2.638], ["O", 0.75, 0.875, 2.638], ["O", 0.25, 0.8729, 3.016], ["O", 0.75, 0.6271, 3.016]], "relaxed_in": "r²SCAN+rVV10"}, "bulk_crystal": {"cell": {"a": 7.671, "b": 15.312, "c": 8.726}, "sites": [["Y", "8f", 0, 0.227, 0.0066], ["N", "8f", 0, 0.1015, 0.2616], ["Te", "8e", 0.25, 0.3952, 0.25], ["O", "8f", 0, 0.053, 0.3714], ["O", "8f", 0, 0.0761, 0.1249], ["O", "8f", 0, 0.1335, 0.8044], ["O", "8f", 0, 0.1859, 0.2783], ["O", "16g", 0.219, 0.1817, 0.5819]], "relaxed_in": "r²SCAN+rVV10", "starting_structure": "a calculated one from the Open Quantum Materials Database"}}, "ground_state": {"method": "r²SCAN+rVV10", "program": "dft", "energy_above_hull_meV_per_atom": 20, "magnetic_order": "none"}, "notes_on_the_results": {"notes": ["The layer's gap comes out indirect, with its valence top at Γ and its conduction bottom at Y, but by under 0.1 eV, too little for the method to settle.", "In HSE06, by the DFT code, at the same positions and without spin–orbit coupling, the layer's gap is 4.74 eV, direct or nearly so. The nitrate ion also absorbs light near 4.1 eV, by an excitation within the ion, which a band gap leaves out (in water at 303 nm: Holliman et al., 2017, Sci. Rep. 7, 11105). The crystal's gap in HSE06 is 4.21 eV.", "In the DFT code's r²SCAN+rVV10, the layer's gap is 3.65 eV with spin–orbit coupling and 3.66 eV without."]}, "run_times": {"this_property": ["r²SCAN+rVV10 single point, 11 runs (36 atoms, 36 k-points): 10 to 15 s each on 16 vCPUs (AMD EPYC), summing to 2.4 min.", "r²SCAN+rVV10 single point, 3 runs (36 atoms, 9 k-points, cell with vacuum): 32 to 34 s each on 4 vCPUs (AMD EPYC), summing to 99 s.", "r²SCAN+rVV10 relaxation in a fixed cell, 4 runs (36 atoms, 9 k-points, cell with vacuum): from 16 s (5 steps) to 25 s (6 steps) on 16 vCPUs (AMD EPYC), summing to 80 s.", "r²SCAN+rVV10 single point with band energies, 4 runs (36 atoms, cell with vacuum): from 25 s (8 k-points, bands at 18 k-points) to 44 s (9 k-points, bands at 40 k-points) on 16 vCPUs (AMD EPYC), summing to 2.2 min.", "HSE06 single point with band energies (36 atoms, 4 k-points, bands at 2 k-points, cell with vacuum): 39 s on 32 vCPUs (AMD EPYC).", "HSE06 single point with band energies (36 atoms, 3×3×3 k-mesh, bands at 1 k-point): 28 s on 16 vCPUs (AMD EPYC).", "r²SCAN+rVV10+SOC single point with band energies (36 atoms, 9 k-points, bands at 14 k-points, cell with vacuum): 54 s on 16 vCPUs (AMD EPYC).", "Together these used 2.4 vCPU-hours."]}}